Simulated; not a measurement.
{"formula": "ScAsO4", "space_group": "Cmcm", "property": "spin–orbit splittings at the band edges", "method": {"name": "r²SCAN with spin–orbit coupling", "program": "dft", "known_error": "In our tests on 11 semiconductors with no atom heavier than tellurium, r²SCAN's split-off energies were typically 5% under the measured ones (in Carrier and Wei, arXiv:cond-mat/0403409), while its gaps are usually too narrow, and its spin splittings have had only one test against measurement (Sakano et al., arXiv:1205.3005)."}, "notes": ["The bands, and so the gap, were made self-consistent with spin–orbit coupling, with no atom moved.", "The crystal has an inversion, which with time reversal keeps every level twofold, so no band's spins are split.", "Coordinates of k are in the reciprocal axes of the conventional cell.", "The remaining notes are on the crystal's structure and ground state.", "The gap in r²SCAN is typically 20 to 30% too narrow, by our tests."], "caution": "The crystal's structure or ground state is in some doubt; see the notes after the results.", "structure": {"cell": {"a": 5.533, "b": 8.27, "c": 6.686}, "sites": [["Sc", "4a", 0, 0, 0], ["As", "4c", 0, 0.3527, 0.25], ["O", "8f", 0, 0.2437, 0.0415], ["O", "8g", 0.248, 0.9737, 0.25]], "relaxed_in": "r²SCAN", "starting_structure": "a calculated one from the Alexandria database"}, "values": {"r²SCAN_gap_without_the_coupling_eV": 3.62, "r²SCAN_gap_with_the_coupling_eV": 3.62, "valence_top_at": "Γ", "conduction_bottom_at": "zone-boundary point k = (0, 1, 0)", "valence_spin_splitting_meV": 0, "valence_spin_splitting_coefficient_α_eV_Å": 0, "conduction_spin_splitting_meV": 0, "conduction_spin_splitting_coefficient_α_eV_Å": 0}, "ground_state": {"method": "r²SCAN", "program": "dft", "energy_above_hull_meV_per_atom": 38, "magnetic_order": "none"}, "notes_on_the_results": {"notes": ["Without the coupling, neither edge is a threefold level that lies clear of the other bands, so no split-off energy is given.", "The remaining notes are on the crystal's structure and ground state.", "The crystal lies 38 meV per atom above another structure of this formula, one from the Materials Project in space group I4_1/amd."]}, "run_times": {"this_property": ["r²SCAN+SOC single point with band energies (12 atoms, 60 k-points, with a search for the band edges over many further k-points): 8 s on 16 vCPUs (AMD EPYC)."]}}